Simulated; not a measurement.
{"material": "amorphous In₇₄Hf₂₆ oxide", "nominal_atomic_percent": {"Hf": 9.89, "In": 28.14, "O": 61.98}, "how_its_cells_were_made": "The learned potential PET-MAD-S 1.6 cooled 6 melts of about 100 atoms (starting temperature 3900 to 4500 K) at 85 to 290 K/ps, with its pressure corrected to DFT's, to 45% of their starting temperature, and then to 300 K in a few ps. VASP, in r²SCAN+rVV10 without spin, then relaxed each glass's atoms and volume at 0 K. Springs kept the hot anions from pairing. So fast a quench leaves more disorder than a real glass has, and the composition may really crystallise or unmix.", "cells": 5, "density": {"method": "The volume that VASP's r²SCAN+rVV10 gave after the learned potential's quench.", "known_error": "It was 4% from the measured density (root mean square) in 45 oxide glasses and dense films.", "g_per_cm3": 7.63}, "thermal_conductivity": {"method": "Calculated by the harmonic theory of Allen and Feldman, in r²SCAN+rVV10 without spin, by our plane-wave PAW DFT code. That relaxed each cell's atoms again at its volume, to 0.003 eV/Å, and found its force constants by perturbation theory, at 500 eV and Γ. They were interpolated to 4×4×4 wavevectors, with the long-ranged forces of the Born charges. A mode's diffusivity sums its couplings to the others by the heat flux, and we gave that sum's delta function a Gaussian's standard deviation of 1 meV, which is four spacings of the lower half of the modes. The modes have Bose–Einstein statistics, and the structure is frozen at every temperature. Anharmonicity, the long free paths of sound waves, any electrons' heat and a film's interfaces are left out.", "known_error": "It usually reads low, and it failed its check on films. For about 55 bulk oxide glasses at room temperature, it gave a median 0.8 of the measured value, and 0.65 to 1.1 for eight in ten. About a quarter of those were measured as diffusivities, which we multiplied by our own heat capacities. For 19 oxide and nitride films the median was 0.8 too, but that range was 0.5 to 1.6, and it predicted the changes between one laboratory's films no better than assuming none. In–Zn and In–Ga–Zn oxides read 0.45 to 0.75, and no oxide of Hf or Zr could be checked. Other temperatures are nearly unchecked, and the cold values can be much lower still, as Si₃N₄'s was at 100 K.", "numerical_tests": "In tests on three to fourteen oxide cells each, other k-points, a higher cutoff or HSE06 moved the value at 300 K by under 2%. Twice the atoms moved Al₂O₃'s by 2%, and SiO₂'s by −1 ± 8%. VASP's force constants, with our own sum, agreed within 3% in two cells.", "at_300_k_w_per_m_k": 0.807, "its_standard_error_over_the_cells": 0.01, "by_cell_at_300_k_w_per_m_k": {"1": 0.78, "2": 0.811, "3": 0.774, "4": 0.855, "5": 0.813}, "thermal_diffusivity_at_300_k_mm2_per_s": 0.322, "by_temperature_w_per_m_k": {"100 K": 0.437, "150 K": 0.582, "200 K": 0.685, "250 K": 0.757, "300 K": 0.807, "400 K": 0.866, "500 K": 0.899, "600 K": 0.917}}, "minimum_thermal_conductivity": {"method": "Cahill and Pohl's formula, for comparison, with the speeds of sound from Voigt's averages of VASP's r²SCAN+rVV10 elastic constants. For those a learned potential proposed how the ions follow a strain.", "known_error": "For about 75 oxides and nitrides, the value at 300 K was a median 1.0 times the measured one, and 0.7 to 1.6 for eight in ten. Such cells' Young's moduli average about a fifth under the measured ones, so the speeds are probably a tenth low.", "longitudinal_and_transverse_speeds_km_per_s": [4.81, 2.4], "at_300_k_w_per_m_k": 0.87, "at_high_temperature_w_per_m_k": 0.97}, "thermodynamics": {"method": "Our harmonic sums over the same r²SCAN+rVV10 modes of our DFT code, at constant volume.", "known_error": "They weren't checked against measurements. They leave out anharmonicity, expansion, the glass transition and the configurational entropy.", "heat_capacity_j_per_g_k": {"100 K": 0.148, "150 K": 0.215, "200 K": 0.265, "250 K": 0.302, "300 K": 0.328, "400 K": 0.361, "500 K": 0.379, "600 K": 0.39}, "vibrational_entropy_at_300_k_j_per_k_and_mole_of_atoms": 22.2, "zero_point_energy_mev_per_atom": 61.5}, "vibrations": {"method": "Our sums over the same harmonic r²SCAN+rVV10 modes and Allen–Feldman diffusivities of our DFT code, with the cells pooled. A participation ratio is 1 where all atoms share a mode's energy equally.", "known_error": "They weren't checked against measurements. In four cells of various glasses, VASP's wavenumbers agreed within about 5 cm⁻¹ (root mean square). So small a cell describes the lowest band poorly, and overstates a localised mode's participation ratio.", "columns": ["per cent of the modes", "their mean diffusivity in mm²/s", "per cent of the conductivity at 300 K", "their mean participation ratio at Γ", "per cent of the infrared intensity at Γ, by the Born charges of every cell"], "by_wavenumber_per_cm": {"0 to 50": [2.2, 0.724, 6.4, 0.16, 0.2], "50 to 100": [9.8, 0.444, 17.0, 0.28, 1.1], "100 to 150": [11.9, 0.402, 18.3, 0.3, 1.9], "150 to 200": [9.8, 0.362, 13.2, 0.34, 4.7], "200 to 250": [8.4, 0.246, 7.5, 0.34, 7.7], "250 to 300": [6.6, 0.213, 4.8, 0.31, 11.0], "300 to 350": [6.4, 0.262, 5.4, 0.29, 12.7], "350 to 400": [6.9, 0.287, 6.0, 0.29, 15.2], "400 to 450": [7.2, 0.297, 6.0, 0.3, 17.4], "450 to 500": [6.9, 0.284, 5.1, 0.3, 9.9], "500 to 550": [6.6, 0.256, 4.1, 0.27, 6.7], "550 to 600": [6.0, 0.235, 3.1, 0.25, 4.6], "600 to 650": [5.2, 0.199, 2.0, 0.2, 3.3], "650 to 700": [3.1, 0.146, 0.8, 0.15, 1.9], "700 to 750": [2.3, 0.06, 0.2, 0.08, 1.2], "750 to 800": [0.3, 0.019, 0.0, 0.03, 0.2], "800 to 850": [0.2, 0.021, 0.0, 0.02, 0.4]}}, "dielectric_response": {"method": "Perturbation theory in r²SCAN+rVV10 by our DFT code, on a shifted 2×2×2 mesh, with the ions' part from the harmonic modes at Γ. One soft mode can dominate that part in a cell, so these are medians over every cell.", "known_error": "These weren't themselves checked against measurements. In 356 oxide cells both constants were a median 2% above those of a method in VASP, whose static constant erred by about 25% against measured oxides. That one was 1.6 to 1.8 times too high for five of nine films with much La or Zr, and only 0.4 to 0.6 of the four highest measured constants, those of Nb₂O₅, SrTa₂O₆, LaLuO₃ and a bismuth borate.", "electronic_dielectric_constant": 4.4, "static_dielectric_constant": 17.8, "mean_born_charges_e": {"Hf": 4.89, "In": 3.3, "O": -2.29}}, "notes_on_the_results": {"remarks": ["1 of the 6 melts showed Bragg peaks at first, and ended amorphous only when cooled again, faster.", "One melt gave no relaxation. The relaxation stalled."]}, "run_times": ["r²SCAN+rVV10 relaxation, perturbation theory with a field and Allen–Feldman sums in our DFT code, 5 runs (97 to 100 atoms): 640 to 790 s each on 16 vCPUs (AMD EPYC)."]}